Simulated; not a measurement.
{"subject": "Segregation of C in place of Si to the coincidence interface of C54 TiSi2(001) with N-terminated TiN(111)", "series": ["Guests in place of Si at the coincidence interface of C54 TiSi2(001) with N-terminated TiN(111), in which the guest changes", "C in place of Si at the interfaces of TiSi2 (C54), in which the other material or the faces that meet changes"], "method": "Plane-wave PAW r²SCAN, at a cutoff of 510 eV, with no spin–orbit coupling, zero-point energy or entropy. The periodic cell has 253 sites and one guest for every 1.38 nm² of the interface, 12.6 Å from its images. Its size is fixed, and its second interface, whose atoms are held, is 11.9 Å away across the TiSi2. The learned potential PET-MAD proposed forms at the interface from 114 starts. r²SCAN relaxed 8 of those forms, mostly the likeliest to be lowest. The perfect crystal, in a cell of 96 sites, was searched likewise. Throughout, the perfect crystal included, the guest replaces one Si atom. It may prefer another sort of site, which isn't compared here. A guest beside a vacancy wasn't tried, and a large one may lie lower there. Nor was it tried on the sites of the TiN or inside that, where it may lie lower. Relaxations ran to 0.015 eV/Å, looser than the program's default, on 4 k-points with a Gaussian smearing of 0.25 eV. Each energy is a single point on 21 k-points, at a smearing of 0.15 eV, with a search for lower electronic states, extrapolated to no smearing. In those the program solves a few k-points and interpolates to the rest, which isn't its default, and the search's trials take a coarser mesh. The other cells' meshes are about as dense. The other methods are such single points on r²SCAN's lowest structures, scaled to their own volume of TiSi2: PBEsol (480 eV, lengths × 0.996) and RPBE (480 eV, lengths × 1.0114). Neighbours are an element's atoms up to 1.25 times as far as its nearest. A segregation energy is a form's energy less that of the guest's lowest form in the perfect crystal, so a negative one means that the interface binds it. Whether the guest would dissolve or precipitate isn't tested.", "known_errors": "In our tests on 6 cases at interfaces, twice the area moved the lowest segregation energy by 0.04 eV on average (8% of the mean size, and at most 0.11 eV), and the change in the work of separation by 0.07 eV on average (8% of the mean size, and at most 0.18 eV). Harder searches on other potentials found a form over 0.05 eV lower, in the bulk or at the interface, in none of 20 random cases, and on the faces in 4 of 20. None of those tests had a compound wire or SiO2. ", "lab_check": "Too few measurements could be compared to pass or fail our segregation energies at interfaces. Against the only one, a loosely measured enthalpy at Al's interface with Al₂O₃, r²SCAN bound the guest too weakly, by 57% of the measured size.", "clean_interface": {"method": "r²SCAN", "surface_cells_of_wire_and_partner": [7, 19], "angle_between_their_shortest_lattice_vectors_deg": 4.2, "wire_strain_percent": 0, "partner_principal_strains_percent": [-3.1, -3.6], "wire_thickness_A": 11.9, "partner_thickness_A": 9.1, "wire_atoms_in_a_full_layer": 21, "wire_atoms_added_at_the_interface": -6, "wires_outer_layers": [{"atoms": 15, "spacing_from_the_partners_first_layer_A": 1.25}], "pairs_across_the_interface": {"Si-N": {"shortest_A": 1.71, "within_2.18_A": {"pairs_per_nm2": 8.7, "mean_A": 1.79}}, "Si-Ti": {"shortest_A": 2.63, "within_3.25_A": {"pairs_per_nm2": 7.3, "mean_A": 2.9}}, "Ti-N": {"shortest_A": 1.96, "within_2.77_A": {"pairs_per_nm2": 17.4, "mean_A": 2.04}}, "Ti-Ti": {"shortest_A": 2.81, "within_3.84_A": {"pairs_per_nm2": 17.4, "mean_A": 2.94}}}, "parted_face": "The faces keep the interface's own arrangement or number of atoms, so they aren't both perfect.", "work_of_adhesion_against_a_perfect_face_J_m2": 3.46, "work_of_parting_one_layer_within_the_wire_J_m2": 2.88, "doubts": ["Some of these results are doubtful; see the notes after them."], "found_by": "learned potentials' searches over translations and the number of the wire's formula units, with the lowest forms relaxed in r²SCAN. The orientation and termination were chosen, and the interface was kept sharp.", "antisites": "The clean interface already has Ti on a site of the crystal's Si (0.5 Å from the plane) and Si on sites of the crystal's Ti (2.7 to 3.0 Å from the plane). Sites here are named by their atoms in the clean cell. So a guest or vacancy in such an atom's place is really on the other sublattice, and its binding includes that antisite's removal, while the other element in its place restores the crystal's order.", "notes_on_the_results": {"doubts": ["At this strain the bare N-terminated face is metastable. "]}}, "in_the_perfect_crystal": [{"form": "off its site, with one Si site left empty 1.7 Å away", "r²SCAN": {"site_without_the_guest": {"neighbours": "5 Si at a mean 2.66 Å and 5 Ti at a mean 2.67 Å", "Voronoi_volume_A3": 13.9}, "guest_off_that_site_A": 1.73, "guest_to_neighbours_A": {"Si": [1.92, 1.92, 1.93], "Ti": [2.47, 2.55, 2.57, 2.61]}, "guest_Voronoi_volume_A3": 11.7, "largest_move_of_the_host_A": 0.23, "guest_Bader_charge_e": -2.54}}], "at_the_interface": [{"form": "off its site, 1.8 Å from the plane, with one Si site left empty 3.1 Å away", "such_places_per_nm2": 0.73, "r²SCAN": {"site_without_the_guest": {"neighbours": "6 Si at a mean 2.63 Å and 3 Ti at a mean 2.67 Å", "Voronoi_volume_A3": 14.6}, "guest_off_that_site_A": 3.09, "guest_to_neighbours_A": {"Si": [1.85, 1.86, 1.86], "Ti": [2.38, 2.44]}, "guest_Voronoi_volume_A3": 11.1, "largest_move_of_the_host_A": 1.03, "guest_Bader_charge_e": -2.69, "segregation_energy_eV": -2.74}}, {"form": "in place of Si, 1.9 Å from the plane", "such_places_per_nm2": 0.73, "r²SCAN": {"site_without_the_guest": {"neighbours": "4 Si at a mean 2.46 Å and 3 Ti at a mean 2.64 Å", "Voronoi_volume_A3": 14.4}, "guest_off_that_site_A": 1.12, "guest_to_neighbours_A": {"Si": [1.81, 1.84, 1.86], "Ti": [2.42, 2.61]}, "guest_Voronoi_volume_A3": 12.4, "largest_move_of_the_host_A": 0.71, "guest_Bader_charge_e": -2.66, "segregation_energy_eV": -2.66}}, {"form": "off its site, 1.7 Å from the plane, with one Si site (the roomiest) left empty 2.6 Å away", "such_places_per_nm2": 0.73, "r²SCAN": {"site_without_the_guest": {"neighbours": "5 Si at a mean 2.61 Å and 4 Ti at a mean 2.95 Å", "Voronoi_volume_A3": 16.6}, "guest_off_that_site_A": 2.63, "guest_to_neighbours_A": {"Si": [1.87, 1.87, 1.91], "Ti": [2.3, 2.5, 2.67]}, "guest_Voronoi_volume_A3": 10.7, "largest_move_of_the_host_A": 0.92, "guest_Bader_charge_e": -2.64, "segregation_energy_eV": -2.62}}, {"form": "off its site, 2.6 Å from the plane, with one Si site left empty 3.1 Å away", "such_places_per_nm2": 0.73, "r²SCAN": {"site_without_the_guest": {"neighbours": "5 Si at a mean 2.63 Å and 3 Ti at a mean 2.60 Å", "Voronoi_volume_A3": 15.9}, "guest_off_that_site_A": 3.08, "guest_to_neighbours_A": {"Si": [1.84, 1.9, 1.9], "Ti": [2.15, 2.42]}, "guest_Voronoi_volume_A3": 11.1, "largest_move_of_the_host_A": 1.04, "guest_Bader_charge_e": -2.59, "segregation_energy_eV": -2.52}}, {"form": "in place of Si, 3.9 Å from the plane", "such_places_per_nm2": 0.73, "r²SCAN": {"site_without_the_guest": {"neighbours": "5 Si at a mean 2.52 Å and 3 Ti at a mean 2.54 Å", "Voronoi_volume_A3": 13.9}, "guest_off_that_site_A": 1.49, "guest_to_neighbours_A": {"Si": [1.9, 1.9, 1.9], "Ti": [2.44, 2.45, 2.48, 2.75]}, "guest_Voronoi_volume_A3": 11.0, "largest_move_of_the_host_A": 0.81, "guest_Bader_charge_e": -2.63, "segregation_energy_eV": -2.37}}, {"form": "off its site, 2.3 Å from the plane, with one Si site left empty 1.7 Å away", "such_places_per_nm2": 0.73, "r²SCAN": {"site_without_the_guest": {"neighbours": "6 Si at a mean 2.56 Å, 4 Ti at a mean 2.67 Å and 1 N at a mean 3.26 Å", "Voronoi_volume_A3": 13.3}, "guest_off_that_site_A": 1.69, "guest_to_neighbours_A": {"Si": [1.81, 1.85], "Ti": [2.36, 2.38, 2.42]}, "guest_Voronoi_volume_A3": 12.2, "largest_move_of_the_host_A": 0.93, "guest_Bader_charge_e": -2.42, "segregation_energy_eV": -2.29}}, {"form": "in place of Si, 0.9 Å from the plane (the tightest site)", "such_places_per_nm2": 0.73, "r²SCAN": {"site_without_the_guest": {"neighbours": "2 N at a mean 1.79 Å", "Voronoi_volume_A3": 11.6}, "guest_off_that_site_A": 0.92, "guest_to_neighbours_A": {"N": [1.33]}, "guest_Voronoi_volume_A3": 10.9, "largest_move_of_the_host_A": 0.36, "guest_Bader_charge_e": -0.29, "segregation_energy_eV": -1.43}}], "lowest_form": {"segregation_energy_eV": {"r²SCAN": -2.74, "PBEsol": -2.58, "RPBE": -2.55}, "agreement": "The methods agree on the sign. In r²SCAN, PBEsol and RPBE the interface binds the guest. They span 0.19 eV, or 7% of the largest."}, "cohesion": {"method": "The cell is parted between its two materials by 13 Å of vacuum, with a dipole correction, and relaxed. The change in the work of separation is the guest's energy on the faces less that in its lowest form at the interface (Rice and Wang's measure), so a positive one strengthens it and a negative one embrittles it. This is ideal brittle parting, with no plasticity, and it matters only as far as the guest gathers there. r²SCAN relaxed 5 of the potential's forms on the faces. The two materials stay joined at the cell's second interface.", "lab_check": "This sort missed its lab check, of the sign of a guest's effect on adhesion. With the guest in the lowest form that counted on either face, r²SCAN (in some cases r²SCAN+rVV10) had the right sign in 12 of 13 cases where it lowers a measured adhesion, and in 6 of 11 where it raises one (3 of 11 before we found values on oxides' faces unsound, and stopped counting them). With the guest kept on the wire's face those were 9 of 13 and 9 of 11. Most of the measurements are loose, and a bare face can be far more reactive than a real one.", "doubts": ["Some of these results are doubtful; see the notes after them."], "with_the_guest_on_the_face_of_the_wire": {"form": "in place of Si, 0.9 Å beneath the outermost plane of the face of TiSi2, though open to the vacuum", "r²SCAN": {"site_without_the_guest": {"neighbours": "1 Si at a mean 2.31 Å and 3 Ti at a mean 2.56 Å"}, "guest_off_that_site_A": 0.94, "guest_to_neighbours_A": {"Si": [1.87], "Ti": [1.99, 2.09, 2.21]}, "largest_move_of_the_host_A": 1.15, "guest_Bader_charge_e": -2.0, "change_in_work_function_eV": -0.15, "segregation_energy_eV": -3.1}, "change_in_work_of_separation_eV_per_guest": {"r²SCAN": -0.36, "PBEsol": -0.87, "RPBE": -0.51}, "at_this_coverage": {"r²SCAN": {"J_m2": -0.04, "percent_of_the_clean_work": -1.0}}, "agreement": "The methods agree on the sign. In r²SCAN, PBEsol and RPBE it lowers the work of this parting, which may not be the easiest. They span 0.51 eV, or 59% of the largest."}, "with_the_guest_on_the_face_of_the_other_material": "No form there counted, so there's no value, though that parting may be the easier one.", "notes_on_the_results": {"doubts": ["In r²SCAN and RPBE, on the faces, the cell without the guest is magnetic, which may be an artefact.", "The clean TiSi2 parts more easily within itself, so this isn't where the joint would break, and its own atoms may also gain by staying on the other face.", "So its faces are metastable, and the value of a guest that disturbs them is unsure by up to about 3.9 eV."]}}, "structure": {"about": "The lowest form at the interface, relaxed in r²SCAN, in Å, from the guest outwards. The interface is normal to z.", "cell": [[11.873, 4.132, 0.0], [2.315, 12.397, 0.0], [0.306, 0.094, 21.004]], "atoms": "C 0.00 0.00 0.00; Si -1.32 0.95 -0.89; Si -0.92 -0.94 1.31; Si 1.48 -0.55 -0.98; Ti -0.97 -1.87 -1.10; Ti 0.43 2.11 1.15; N 0.23 -1.05 2.58; N -0.97 1.67 2.39; N 1.92 1.42 2.35; Si -0.90 -0.51 -3.21; N -2.44 -0.71 2.27; Si 1.38 0.85 -3.06; Si -3.34 -0.68 -1.05; Si -0.89 3.34 -0.89; Si 2.50 -2.40 1.18; Si 1.34 -3.23 -1.14; Ti 0.44 0.70 3.59; Si -1.69 -3.32 0.85; Si 3.66 0.72 -0.90; Ti -2.50 2.70 1.13; Ti -1.02 2.14 -3.14; Ti 1.42 -1.92 -3.24; N 3.13 -1.28 2.41; Ti -4.00 0.20 1.20; Ti 3.47 2.14 1.32; Ti 3.67 -2.06 -0.97; Ti -1.26 -1.73 3.77; Ti -2.38 0.93 3.62; Ti 1.63 -1.89 3.67; N -1.37 -3.39 2.56; N 1.58 -3.65 2.09; Si -3.85 2.05 -1.15; Si -0.66 -4.51 -0.86; N 0.68 4.02 2.26; Si -3.43 0.66 -3.16; Si -0.97 -3.33 -3.20; Si 1.39 3.40 -3.00; Si -3.41 -3.21 -0.85; N -3.82 1.82 2.38; Ti 3.23 0.46 3.60; Ti 4.67 -0.54 1.27; Si 3.83 -0.57 -3.10; Ti -0.78 3.34 3.60; Ti -3.34 -2.00 -3.14; N -1.09 -0.02 4.92; Si 1.23 4.85 -0.98; Si 3.65 3.53 -0.88; Si 0.75 -4.97 1.13; Ti -0.77 4.98 1.12; Ti 1.99 3.12 3.65; N 1.77 -0.25 4.89; N -2.20 4.23 2.40; Ti 3.78 2.13 -3.13; Ti 2.30 4.74 1.27; N 0.51 2.36 4.89; Si 0.23 1.41 -5.28; Si 0.15 -1.29 -5.35; N 4.86 1.21 2.42; N 0.16 -2.67 4.91; Ti -4.01 -1.52 3.73; Ti 0.01 -4.33 3.69; Ti -2.20 0.05 -5.28; Si -1.12 4.73 -3.06; N 3.56 3.79 2.45; Si -3.34 3.59 -3.07; Si 3.39 -4.60 -1.09; Si 1.45 -4.68 -3.17; Ti 2.57 0.04 -5.26; N -4.30 -3.13 2.46; Si 3.76 -3.34 -3.17; N -5.39 -0.63 2.47; N -2.33 2.59 4.87; Si -5.50 -2.16 1.54; Si 4.70 -3.89 0.77; N -2.72 -2.48 4.95; Ti -5.77 -2.03 -0.91; Ti 0.26 -0.99 6.12; Ti -2.88 -4.15 3.61; Ti -3.69 3.48 3.59; Ti 4.59 -2.16 3.65; N -3.92 0.18 4.88; Si -2.11 -2.68 -5.32; Si -2.27 2.78 -5.20; N 3.40 2.14 4.89; N 4.43 -3.81 2.49; Si -3.18 -4.56 -3.19; N 3.04 -2.88 4.87; Ti -0.99 1.65 6.15; Si 2.52 2.81 -5.24; Ti -5.26 1.10 3.60; Ti -4.29 -4.79 1.15; Si 2.64 -2.67 -5.35; Ti 2.96 -4.55 3.65; Ti 1.90 1.44 6.12; Ti 0.18 4.19 -5.18; Ti 0.23 -4.05 -5.32; Ti 0.69 5.72 3.54; Ti 4.88 2.89 3.69; Ti -2.61 -0.76 6.20; N 4.64 -0.48 4.91; Si 3.65 4.83 -3.09; Si -3.10 -5.96 -1.27; Ti -0.96 -6.05 -3.05; N -2.98 -5.77 2.35; Ti 3.17 -1.22 6.11; N -0.75 4.98 4.88; Si -4.56 1.45 -5.24; Si -4.63 -1.33 -5.25; N 2.12 4.76 4.88; Ti -1.35 -3.37 6.16; N -1.47 -5.06 4.88; N 2.33 6.45 2.40; Ti 1.54 -3.60 6.14; N 1.44 -5.26 4.87; Ti 3.64 6.29 -1.02; Si 4.96 -1.37 -5.24; Si -5.76 -3.41 -3.09; Ti 0.65 4.04 6.16; Si 4.98 1.43 -5.27; N 0.40 0.71 7.35; Ti -3.86 1.84 6.14; Ti 3.68 5.42 3.67; Ti 0.26 0.08 -7.55; Si 5.86 4.69 -0.87; Si -5.95 -4.66 -0.97; N -1.21 -1.72 7.41; Si 6.15 3.50 -3.09; Si -2.11 1.50 -7.31; N 1.67 -1.93 7.33; N -5.57 -2.21 4.95; Ti -2.24 4.24 6.15; Si 0.22 2.82 -7.31; N -2.47 0.91 7.39; Ti -5.76 -3.89 3.74; Si 0.23 -2.59 -7.45; Si -2.22 -1.39 -7.45; Si -2.18 -5.47 -5.27; Ti 4.80 1.20 6.17; Si 2.61 1.47 -7.32; Ti -4.54 -4.05 -5.24; Si 2.58 -1.35 -7.50; N 3.28 0.49 7.36; Ti 3.52 3.80 6.19; Ti -4.56 4.17 -5.23; Si 2.58 5.62 -5.24; Ti -4.19 -3.16 6.19; N -4.35 -4.84 4.91; N -0.86 3.32 7.41; Ti -5.45 -0.54 6.15; Si 5.37 6.23 0.82; N 2.00 3.10 7.40; Ti 4.91 4.17 -5.21; N -5.83 -5.49 2.43; N 5.06 4.53 4.91; N 5.19 6.18 2.52; Ti 4.43 -3.80 6.13; N 0.04 -4.34 7.35; N -4.08 -1.50 7.43; Ti -2.14 4.19 -7.27; Ti -4.51 -6.51 3.57; Ti -1.09 -0.07 8.62; Ti -4.56 0.05 -7.44; Ti 1.77 -0.26 8.54; Si -5.38 -6.96 -0.42; Ti -2.19 -4.11 -7.52; Ti 2.61 -4.10 -7.47; Ti 2.57 4.22 -7.42; Ti -5.69 -6.18 -3.00; N 4.53 -2.13 7.42; N -2.85 -4.11 7.43; Ti 4.96 0.02 -7.46; Ti -2.94 -5.79 6.19; Ti 0.20 -2.68 8.58; Ti 0.50 2.35 8.67; N -3.74 3.54 7.38; Si -4.51 -2.63 -7.39; Si -4.60 2.75 -7.34; N 2.92 -4.53 7.36; Ti 2.26 6.40 6.12; Si 0.26 5.55 -7.35; Si 0.21 -5.46 -7.42; Ti 6.11 6.24 -3.03; Si 4.89 2.77 -7.36; Ti -2.37 2.57 8.65; N 4.91 2.86 7.40; N 0.74 5.68 7.42; Ti -2.68 -2.44 8.70; Ti -3.94 0.19 8.66; Ti 3.38 2.17 8.64; Ti 3.01 -2.87 8.64; Si -4.47 -6.80 -5.15; Si -1.06 1.06 -9.53; Ti 4.62 -0.43 8.68; N 0.38 -0.99 9.80; N 3.61 5.47 7.39; Ti 1.42 2.12 -9.56; N -0.99 1.56 9.74; Si 4.89 6.91 -5.25; N 1.89 1.38 9.69; Si -3.12 -0.36 -9.46; Si -0.90 3.45 -9.33; Si 1.41 -0.83 -9.86; Ti -1.06 -1.97 -9.78; Ti -0.81 4.97 8.71; Ti -1.48 -5.03 8.60; Ti 5.11 6.19 6.12; Ti 2.13 4.76 8.65; N -5.72 -3.87 7.43; Ti -5.82 -5.55 6.21; Si 1.33 -3.35 -9.51; Ti 1.44 -5.25 8.60; Si -4.57 -5.54 -7.22; N -2.52 -0.82 9.90; Si 3.79 1.00 -9.52; Ti -3.34 2.20 -9.54; N 3.04 -1.11 9.86; Si 5.01 5.59 -7.34; N 1.54 -3.63 9.76; N -1.21 -3.45 9.88; Ti -5.58 -2.18 8.66; N -5.94 -7.23 4.91; N -3.87 1.84 9.71; Ti 3.87 -2.17 -9.74; N 6.65 6.91 4.87; Si 3.73 3.50 -9.50; N -4.45 -6.49 7.44; Si 1.36 4.96 -9.56; Ti -4.36 -4.80 8.71; Si -1.08 -4.66 -9.76; Si -3.88 -3.70 -9.46; Ti 5.02 4.56 8.61; N 4.80 1.24 9.85; N -2.37 4.20 9.95; N 0.62 4.01 10.31; N 3.52 3.83 9.80; N 6.53 5.26 7.39; N -4.18 -3.05 9.96; N -5.46 -0.43 9.92; Ti -5.81 -2.04 -9.60; N 4.35 -3.79 9.91; N -2.93 -5.77 9.72; Ti -3.38 -6.17 -9.39; Ti 3.85 6.22 -9.59; Si -6.88 -6.86 -7.38; Si -5.72 -5.25 -9.47; N 2.22 6.39 10.28; Si 6.07 4.72 -9.61; N 5.13 6.23 9.69; N -5.95 -5.47 9.85; Ti -5.99 -7.20 8.68; Ti 6.61 6.94 8.61; Si -5.52 -7.65 -9.43; Si 6.24 7.56 -9.53"}, "run_times": ["relaxations with the learned potential PET-MAD, which propose the guest's sites, 3 runs (96 to 253 atoms): 109 to 1,730 s each on 16 vCPUs (AMD EPYC, Intel Xeon).", "r²SCAN relaxation, 5 runs (96 atoms): 71 to 350 s each on 8 vCPUs (AMD EPYC, Intel Xeon).", "r²SCAN single point, with a search for lower electronic states, in the DFT code, 2 runs (96 atoms): 318 to 498 s each on 8 vCPUs (AMD EPYC, Intel Xeon).", "PBEsol stresses of the perfect crystal, for its lattice, in the DFT code (6 atoms): 76 s on 16 vCPUs (AMD EPYC).", "PBEsol single point, with a search for lower electronic states, in the DFT code, 2 runs (96 atoms): 167 to 182 s each on 8 vCPUs (AMD EPYC).", "RPBE stresses of the perfect crystal, for its lattice, in the DFT code (6 atoms): 59 s on 16 vCPUs (AMD EPYC).", "RPBE single point, with a search for lower electronic states, in the DFT code, 2 runs (96 atoms): 148 to 241 s each on 8 vCPUs (AMD EPYC).", "r²SCAN relaxation, 11 runs (253 atoms): 21 to 56 s each on one H100.", "r²SCAN relaxation, 15 runs (253 atoms): 535 to 1,387 s each on 16 vCPUs (AMD EPYC, AMD EPYC 9755, Intel Xeon, Intel Xeon 6975P-C).", "r²SCAN single point, with a search for lower electronic states, in the DFT code, 7 runs (253 atoms): 885 to 2,140 s each on 32 vCPUs (AMD EPYC, Intel Xeon).", "r²SCAN single point, with a search for lower electronic states, in the DFT code, 3 runs (253 atoms): 66 to 163 s each on one H100.", "PBEsol single point, with a search for lower electronic states, in the DFT code, 3 runs (253 atoms): 35 to 71 s each on one H100.", "PBEsol single point, with a search for lower electronic states, in the DFT code (253 atoms): 901 s on 32 vCPUs (Intel Xeon).", "RPBE single point, with a search for lower electronic states, in the DFT code, 3 runs (253 atoms): 39 to 83 s each on one H100.", "RPBE single point, with a search for lower electronic states, in the DFT code (253 atoms): 505 s on 32 vCPUs (AMD EPYC).", "r²SCAN single point, with a search for lower electronic states, in the DFT code, in which at least one calculation stopped for want of memory (253 atoms): 2,854 s on 32 vCPUs (Intel Xeon)."]}